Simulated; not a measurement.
{"formula": "CaNbO4", "space_group": "P-1", "property": "Raman spectrum", "method": {"name": "harmonic modes at Γ, from force constants, Born charges and Raman tensors by perturbation theory in r²SCAN, with Placzek's formula for a powder's areas at 532 nm and 300 K, off resonance", "program": "The DFT code, with our own scripts for the modes, their symmetries and their areas", "known_error": "In our tests on 40 insulators, half of 110 measured Raman lines were met within 1.4%, and nine in ten within 7%; the line of largest area was the one that is measured strongest in 8 of 10 crystals (whose spectra we took from memory), and no efficiency was set against a measured one."}, "notes": ["Strongest means of largest area. Widths aren't calculated, and a narrow line may stand taller.", "Only a few kinds of bond are examined in naming a mode's motion, so it may also stretch others.", "The remaining notes are on the crystal's structure and ground state.", "In a wide-gap oxide of Ti, V, Nb, Ta, Mo or W, the gap in r²SCAN is typically 0 to 15% below the measured edge of absorption, by our tests."], "structure": {"cell": {"a": 5.289, "b": 5.408, "c": 6.408, "alpha": 70.84, "beta": 78.31, "gamma": 83.44}, "sites": [["Ca", "2i", 0.2029, 0.4249, 0.235], ["Nb", "2i", 0.2723, 0.0827, 0.8496], ["O", "2i", 0.0158, 0.8058, 0.9269], ["O", "2i", 0.1766, 0.3476, 0.6175], ["O", "2i", 0.4873, 0.0544, 0.3848], ["O", "2i", 0.4966, 0.7532, 0.041]], "relaxed_in": "r²SCAN", "starting_structure": "a calculated one from the Alexandria database"}, "values": {"lines_allowed_by_symmetry": 18, "strongest_line_cm-1": 852, "strongest_line_percent_of_area": 27, "strongest_line_efficiency_1e-9_per_cm_per_sr": 310, "total_efficiency_1e-9_per_cm_per_sr": 1100, "lines": [{"frequency_cm-1": 123, "symmetry": "Ag", "area_percent_of_strongest": 7, "kinetic_energy_and_motion": "O 49%, Nb 33%, Ca 19%"}, {"frequency_cm-1": 169, "symmetry": "Ag", "area_percent_of_strongest": 15, "kinetic_energy_and_motion": "Nb 48%, Ca 30%, O 22%"}, {"frequency_cm-1": 180, "symmetry": "Ag", "area_percent_of_strongest": 8, "kinetic_energy_and_motion": "Ca 57%, O 23%, Nb 20%"}, {"frequency_cm-1": 191, "symmetry": "Ag", "area_percent_of_strongest": 16, "kinetic_energy_and_motion": "Ca 63%, O 25%"}, {"frequency_cm-1": 222, "symmetry": "Ag", "area_percent_of_strongest": 3, "kinetic_energy_and_motion": "O 87%; turns O₂ groups"}, {"frequency_cm-1": 229, "symmetry": "Ag", "area_percent_of_strongest": 16, "kinetic_energy_and_motion": "Ca 38%, Nb 36%, O 26%"}, {"frequency_cm-1": 246, "symmetry": "Ag", "area_percent_of_strongest": 6, "kinetic_energy_and_motion": "O 76%, Ca 16%"}, {"frequency_cm-1": 284, "symmetry": "Ag", "area_percent_of_strongest": 12, "kinetic_energy_and_motion": "Ca 41%, Nb 31%, O 29%"}, {"frequency_cm-1": 319, "symmetry": "Ag", "area_percent_of_strongest": 5, "kinetic_energy_and_motion": "O 76%"}, {"frequency_cm-1": 331, "symmetry": "Ag", "area_percent_of_strongest": 7, "kinetic_energy_and_motion": "O 47%, Nb 40%"}, {"frequency_cm-1": 388, "symmetry": "Ag", "area_percent_of_strongest": 29, "kinetic_energy_and_motion": "O 70%, Nb 26%"}, {"frequency_cm-1": 461, "symmetry": "Ag", "area_percent_of_strongest": 25, "kinetic_energy_and_motion": "O 97%"}, {"frequency_cm-1": 508, "symmetry": "Ag", "area_percent_of_strongest": 5, "kinetic_energy_and_motion": "O 99%; stretches Nb–O"}, {"frequency_cm-1": 564, "symmetry": "Ag", "area_percent_of_strongest": 25, "kinetic_energy_and_motion": "O 96%; turns O₂ groups"}, {"frequency_cm-1": 615, "symmetry": "Ag", "area_percent_of_strongest": 16, "kinetic_energy_and_motion": "O 94%; stretches Nb–O"}, {"frequency_cm-1": 664, "symmetry": "Ag", "area_percent_of_strongest": 25, "kinetic_energy_and_motion": "O 93%; stretches Nb–O"}, {"frequency_cm-1": 852, "symmetry": "Ag", "area_percent_of_strongest": 100, "kinetic_energy_and_motion": "O 89%; stretches Nb–O"}, {"frequency_cm-1": 968, "symmetry": "Ag", "area_percent_of_strongest": 51, "kinetic_energy_and_motion": "O 100%; stretches O–O"}], "optical_modes_by_where_symmetry_allows_them": {"Raman": "18Ag", "infrared": "15Au"}, "mean_electronic_permittivity": 3.76}, "ground_state": {"method": "r²SCAN", "program": "dft", "energy_above_hull_meV_per_atom": 67, "magnetic_order": "none"}, "notes_on_the_results": {"notes": ["In the vibration at 852 cm⁻¹, with the largest move of an atom taken as 0.1 Å, the first-order changes of length include 0.00 to +0.11 Å for Nb–O (1.81 to 2.05 Å long, and changing most at 1.81) and −0.07 to 0.00 Å for Ca–O (2.32 to 2.60 Å long, and changing most at 2.32).", "For the three strongest lines, the sites with at least 15% of the kinetic energy are: O2 (85%) in the Ag line at 852 cm⁻¹; O3 (100%) in the Ag line at 968 cm⁻¹; O2 (51%) and Nb (26%) in the Ag line at 388 cm⁻¹. An element's sites are numbered in the structure's order.", "A separate calculation of its harmonic spectrum, by frozen waves, found no imaginary mode at its own wavevectors."]}, "run_times": {"this_property": ["r²SCAN DFPT Γ-point phonons, permittivity and Born charges with their ground state (12 atoms, 60 k-points, further k-points of its own for the field's response): 22 s on 16 vCPUs (AMD EPYC).", "r²SCAN DFPT Raman tensors and χ⁽²⁾ with their ground state (12 atoms, 3×3×3 k-mesh, 48-point k-mesh for the density and further k-points of its own for the field's response): 2.0 min on 16 vCPUs (Intel Xeon).", "Together these used 38 vCPU-minutes."]}}